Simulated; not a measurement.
{"subject": "Diffusion of one Mo adatom on monolayer MoSe₂", "series": ["Adatoms on monolayer MoSe₂, in which the adatom changes", "Mo adatoms on free-standing monolayers, in which the monolayer changes"], "substrate": "The cell has Mo₁₆Se₃₂ and one adatom, in 13.22 × 13.22 Å at 60°, and is 18.8 Å high. The sheet is free-standing, with no atom held, and its unstrained r²SCAN+rVV10 lattice constant is 3.304 Å. The clean slab was relaxed in each semilocal method, also from one random shake, which found nothing lower by over 0.02 eV.", "method": {"r²SCAN+rVV10": "Plane-wave PAW in the DFT code, with a cutoff of 450 eV (the middle of a smooth one), 2 × 2 k-points centred on Γ, Gaussian smearing of 0.01 eV extrapolated to zero, and a dipole correction. Spin is collinear, with a free moment. Each site and saddle is converged to 0.03 eV/Å on DFT's own forces, and each saddle's DFT curvature along its path is negative or nearly zero, unless a doubt says otherwise. Forces had an SCF tolerance of 1e-6 eV an atom, which is looser than the default. Each energy had the default, and the program's search for lower electronic states.", "rev-vdW-DF2": "Converged in the same way at its own lattice constant (-0.0%), with a cutoff of 420 eV. r²SCAN+rVV10's points didn't give its barriers, so it had a search of its own, from those paths.", "PBEsol": "Converged in the same way at its own lattice constant (-1.1%), with a cutoff of 420 eV. r²SCAN+rVV10's points didn't give its barriers, so it had a search of its own, from those paths.", "HSE06+D3(BJ)": "Single points on r²SCAN+rVV10's structures, at 420 eV, with the search for lower electronic states. D3 has its published weights, under which its coefficients can jump along a path, so the barriers are HSE06's without it. Only each route's highest saddle was repeated.", "search": "The learned potential PET-MAD-S v1.6.0 and then PET-OMat-S v1.0.0, corrected to this case's 21 r²SCAN+rVV10 points, proposed the structures. From 7 unlike places it found 2 sites and traced 2 paths between sites. Exchange with the surface's atoms isn't covered. Every energy here is DFT's, but which sites a saddle joins, and the stability of each point in other directions, rest on that corrected potential.", "left_out": "The energies have no zero-point or thermal part, and no spin–orbit coupling. The cell is neutral, and the surface has no defects but those named."}, "known_errors": ["Against 87 measured barriers on flat faces, mostly of metals, r²SCAN+rVV10's median error is 26% (0.08 eV), more often too high than too low, which misses our mark of 20%. Between cases that share an adatom or a substrate and differ by over 0.1 eV, it has the right order in 169 of 186 pairs, with a mean error of 47% of the mean difference. The measurements have errors too, and those of different laboratories sometimes differ severalfold. Only 9 of them aren't on metals (Ge(001), Si(001), TiO2(110), graphene), and there the median error is 31% (0.09 eV), or 26% in PBEsol.", "Against 26 measured adsorption energies of metal atoms, nearly all on metals, r²SCAN+rVV10's median error is 26% (0.53 eV; always guessing the measured median gives 15%), and it binds too strongly in 21. That misses our mark of 10%.", "A harder search from other starts, begun on another potential, was made for 10 random cases of this sort. It changed 1 of 8 barriers by over 0.03 eV (+0.03 eV), and 1 more had a value in only one of the searches. Rearranged structures are only met by chance, and it met one over 0.1 eV below the usual search's lowest in none of those cases. In one its lowest site was 0.4 eV (15%) higher.", "In 5 random cases on sheets, a wider cell changed barriers by a mean of 0.01 eV (2% of their mean size) and at most 0.02 eV, and adsorption energies by a mean of 0.03 eV (1% of their mean size) and at most 0.08 eV. In 1 case the larger cell gave no barrier."], "meanings": "An adsorption energy is from the clean slab and the free atom, and is negative where the atom binds. A barrier for hopping is the highest saddle on the lowest route that was found from the adatom's lowest site to a copy of it, less that site's energy. A structure counts as rearranged, and not as a site, if an atom of the slab has left its place, or if the adatom lies over 2 Å below where it would touch the slab from above (by covalent radii).", "doubts": ["Some of these results are doubtful; see the notes after them."], "energies_eV": {"barrier for hopping, in the easiest direction": {"r²SCAN+rVV10": 0.139, "rev-vdW-DF2": 0.296, "PBEsol": 0.489, "HSE06": 0.096}, "adsorption energy": {"r²SCAN+rVV10": -0.966, "rev-vdW-DF2": -1.22, "PBEsol": -1.451, "HSE06+D3(BJ)": -1.256}}, "agreement_between_methods": ["The barrier for hopping spans 0.393 eV among these 4 methods, or 154% of their mean size.", "The adsorption energy spans 0.485 eV among these 4 methods, or 40% of their mean size.", "They agree on the sign of each energy that more than one of them gives."], "rates_per_second": {"about": "At 25, 100, 250 and 400 °C, for crossing one copy of that saddle from the site that its barrier counts from, by transition-state theory with no tunnelling or recrossing. Every method takes r²SCAN+rVV10's prefactors, which treat the adatom alone, on a held slab, as a quantum harmonic oscillator. The prefactors haven't been checked against measurements, and an error of 0.1 eV in a barrier changes a rate 49-fold at 25 °C and 5.6-fold at 400 °C.", "hopping, in the easiest direction": {"prefactor": "2.4e12, 2.4e12, 2.3e12, 2.3e12 (from vibrations of 2.1, 2.1 and 2.4 THz at the site, and 1.9 and 2.4 THz across the saddle)", "note": "The barrier is under 3 kT from 100 °C in HSE06, and from 400 °C in r²SCAN+rVV10. The motion is then no longer by separate hops, and the rate is only a scale.", "r²SCAN+rVV10": "1.1e10, 3.1e10, 1.1e11, 2.1e11", "rev-vdW-DF2": "2.3e7, 2.4e8, 3.3e9, 1.4e10", "PBEsol": "1.3e4, 5.8e5, 4.6e7, 5.1e8", "HSE06": "5.6e10, 1.2e11, 2.8e11, 4.5e11", "fastest_over_slowest": "4.4e6, 2.0e5, 6.1e3, 8.8e2"}}, "routes_in_r²SCAN+rVV10": {"barrier for hopping, in the easiest direction": "Routes of this height span the whole plane. On the corrected potential one of them has 2 moves, of 1.9 and 1.9 Å, and advances by (-1.6, 2.9) Å."}, "sites_and_saddles_in_r²SCAN+rVV10": {"lowest site": {"place": "the site above Mo", "nearest_neighbours_A": "3 Se at 2.71, 1 Mo at 3.53", "height_over_the_clean_slab's_outermost_atom_A": 1.92, "most_displaced_atom_of_the_slab": "Se, by 0.06 Å", "adatom's_Bader_charge_e": 0.48, "adatom's_Hirshfeld_moment_muB": 4.67, "cell's_moment_muB": 6.0, "highest_filled_and_lowest_empty_level_at_the_sampled_k_points_from_the_vacuum_eV": {"r²SCAN+rVV10": [-4.32, -3.79], "HSE06+D3(BJ)": [-4.15, -3.48]}, "atoms_around_the_adatom_A": "Mo 0.00 0.00 0.00; Se -1.69 0.98 -1.88; Se 0.00 -1.96 -1.88; Se 1.70 0.98 -1.88; Mo 0.00 0.00 -3.53; Se -3.31 -1.92 -1.91; Se 0.00 3.83 -1.91; Se 3.32 -1.91 -1.91"}, "saddle of the hop": {"energy_over_the_lowest_site_eV": 0.139, "place": "0.9 Å from a hexagon's centre", "nearest_neighbours_A": "2 Se at 2.76", "height_over_the_clean_slab's_outermost_atom_A": 2.21, "most_displaced_atom_of_the_slab": "Se, by 0.03 Å", "adatom's_Bader_charge_e": 0.39, "adatom's_Hirshfeld_moment_muB": 5.02, "cell's_moment_muB": 6.0, "highest_filled_and_lowest_empty_level_at_the_sampled_k_points_from_the_vacuum_eV": {"r²SCAN+rVV10": [-4.34, -3.72], "HSE06+D3(BJ)": [-4.2, -3.44]}, "adatom's_rough_share_of_the_motion_along_the_path": 0.97, "atoms_around_the_adatom_A": "Mo 0.00 0.00 0.00; Se -0.92 -1.40 -2.19; Se 0.76 1.50 -2.19; Se 2.39 -1.38 -2.20; Se -2.57 1.48 -2.19; Mo -0.91 0.53 -3.85"}, "other site 1": {"energy_over_the_lowest_site_eV": 0.082, "place": "a hexagon's centre", "nearest_neighbours_A": "3 Se at 2.82", "height_over_the_clean_slab's_outermost_atom_A": 2.1, "most_displaced_atom_of_the_slab": "Se, by 0.03 Å", "adatom's_Bader_charge_e": 0.43, "adatom's_Hirshfeld_moment_muB": 4.9, "cell's_moment_muB": 6.0, "highest_filled_and_lowest_empty_level_at_the_sampled_k_points_from_the_vacuum_eV": {"r²SCAN+rVV10": [-4.35, -3.7]}, "atoms_around_the_adatom_A": "Mo 0.00 0.00 0.00; Se 0.00 1.92 -2.07; Se 1.66 -0.96 -2.07; Se -1.66 -0.96 -2.07; Mo 1.65 0.95 -3.74; Mo -1.65 0.95 -3.74; Mo 0.00 -1.91 -3.74"}}, "in_the_other_searches": {"rev-vdW-DF2": {"lowest site": {"place": "the site above Mo", "nearest_neighbours_A": "1 Se at 2.41, 2 Se at 2.44, 1 Mo at 2.90", "size_of_the_adatom's_moment_muB": 2.68}, "saddle of the easiest hop": {"place": "0.8 Å from a hexagon's centre", "nearest_neighbours_A": "2 Se at 2.71", "size_of_the_adatom's_moment_muB": 4.83}}, "PBEsol": {"lowest site": {"place": "the site above Mo", "nearest_neighbours_A": "1 Se at 2.40, 2 Se at 2.41, 1 Mo at 2.90", "size_of_the_adatom's_moment_muB": 2.58}, "saddle of the easiest hop": {"place": "0.8 Å from a hexagon's centre", "nearest_neighbours_A": "2 Se at 2.64", "size_of_the_adatom's_moment_muB": 4.72}}}, "clean_surface": {"band_edges_on_a_Γ_centred_3x3_mesh_from_the_vacuum_eV": {"r²SCAN+rVV10": [-5.58, -4.01], "HSE06+D3(BJ)": [-5.72, -3.81]}, "the_same_at_the_k_points_of_the_adatom's_runs,_which_can_miss_the_edges": {"r²SCAN+rVV10": [-5.69, -3.86], "HSE06+D3(BJ)": [-5.86, -3.64]}}, "free_atom": {"moment_muB": {"r²SCAN+rVV10": 6.0, "rev-vdW-DF2": 6.0, "PBEsol": 6.0, "HSE06+D3(BJ)": 6.0}}, "notes_on_the_results": {"doubts": ["In rev-vdW-DF2 and PBEsol the spin differs between a site and its saddle. The barrier assumes that it changes freely, and a crossing of the two states elsewhere on the path could lie higher.", "The methods give the adatom unlike spins at its lowest site, with 4.7 μB in r²SCAN+rVV10, 2.7 μB in rev-vdW-DF2, 2.6 μB in PBEsol and 4.7 μB in HSE06+D3(BJ)."]}, "run_times": ["r²SCAN+rVV10 scan of a sheet's lattice constant in the DFT code (3 atoms): 17 s on 8 vCPUs (AMD EPYC).", "r²SCAN+rVV10 relaxation of a clean slab (48 atoms): 177 s on 16 vCPUs (AMD EPYC).", "search for sites and paths on the learned potential PET-MAD-S v1.6.0 (49 atoms): 74 s on 8 vCPUs (AMD EPYC).", "r²SCAN+rVV10 single points that steer the search in the DFT code, 6 runs (49 atoms): 102 to 1,095 s each on 16 vCPUs (AMD EPYC 9755, Intel Xeon).", "search for sites and paths on the learned potential PET-OMat-S v1.0.0, corrected to the DFT points so far, 8 runs (49 atoms): 75 to 372 s each on 8 vCPUs (AMD EPYC).", "r²SCAN+rVV10 points that settle a minimum, and its search for lower states, in the DFT code, 2 runs (49 atoms): 395 to 401 s each on 16 vCPUs (AMD EPYC).", "r²SCAN+rVV10 points that settle a saddle, and its search for lower states, in the DFT code (49 atoms): 329 s on 16 vCPUs (AMD EPYC).", "r²SCAN+rVV10 single point of a clean slab, with the search for lower states, in the DFT code (48 atoms): 176 s on 16 vCPUs (AMD EPYC).", "r²SCAN+rVV10 states of a free atom in the DFT code (1 atoms): 25 s on 8 vCPUs (AMD EPYC).", "r²SCAN+rVV10 single point of a clean slab, for its band edges, in the DFT code (48 atoms): 9 s on one H200.", "r²SCAN+rVV10 single points for the adatom's vibrations in the DFT code, 2 runs (49 atoms): 274 to 547 s each on 16 vCPUs (AMD EPYC, Intel Xeon).", "rev-vdW-DF2 scan of a sheet's lattice constant in the DFT code (3 atoms): 22 s on 8 vCPUs (AMD EPYC).", "rev-vdW-DF2 relaxation of a clean slab, 2 runs (48 atoms): 13 to 74 s each on 16 vCPUs (AMD EPYC).", "rev-vdW-DF2 single point of a clean slab, with the search for lower states, in the DFT code (48 atoms): 49 s on 16 vCPUs (AMD EPYC).", "rev-vdW-DF2 states of a free atom in the DFT code (1 atoms): 18 s on 8 vCPUs (AMD EPYC).", "rev-vdW-DF2 points that settle a minimum, and its search for lower states, in the DFT code, 2 runs (49 atoms): 256 to 918 s each on 16 vCPUs (AMD EPYC).", "rev-vdW-DF2 points that settle a saddle, and its search for lower states, in the DFT code (49 atoms): 380 s on 16 vCPUs (Intel Xeon).", "rev-vdW-DF2 single points that steer the search in the DFT code, 2 runs (49 atoms): 124 to 128 s each on 16 vCPUs (AMD EPYC, Intel Xeon).", "PBEsol scan of a sheet's lattice constant in the DFT code (3 atoms): 14 s on 8 vCPUs (AMD EPYC).", "PBEsol relaxation of a clean slab, 2 runs (48 atoms): 9 to 67 s each on 16 vCPUs (AMD EPYC).", "PBEsol single point of a clean slab, with the search for lower states, in the DFT code (48 atoms): 39 s on 16 vCPUs (AMD EPYC).", "PBEsol states of a free atom in the DFT code (1 atoms): 10 s on 8 vCPUs (AMD EPYC).", "PBEsol points that settle a minimum, and its search for lower states, in the DFT code, 2 runs (49 atoms): 269 to 372 s each on 16 vCPUs (AMD EPYC, Intel Xeon).", "PBEsol points that settle a saddle, and its search for lower states, in the DFT code (49 atoms): 159 s on 16 vCPUs (AMD EPYC).", "PBEsol single points that steer the search in the DFT code, 2 runs (49 atoms): 88 to 164 s each on 16 vCPUs (Intel Xeon).", "HSE06+D3(BJ) single point of a clean slab, with the search for lower states, in the DFT code (48 atoms): 41 s on one H200.", "HSE06+D3(BJ) states of a free atom in the DFT code (1 atoms): 21 s on 8 vCPUs (AMD EPYC).", "HSE06+D3(BJ) single point of a clean slab, for its band edges, in the DFT code (48 atoms): 15 s on one H200.", "HSE06+D3(BJ) single points, with the search for lower states, in the DFT code (49 atoms): 82 s on one H100."]}